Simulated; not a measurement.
{"formula": "Tl2NiCl5", "space_group": "P4/mmm", "property": "electric field gradients and quadrupole couplings", "method": {"name": "r²SCAN+U+rVV10 (U = 2.4 eV on Ni)", "program": "our DFT code", "known_error": "In our tests on 74 crystals, none a known magnet or with a U, 83 quadrupole couplings lay typically 10% from the measured ones, but small ones can be far off, and in four salts with nearly degenerate d orbitals Fe's Mössbauer splittings were mostly 1.6 to 3 times too large."}, "notes": ["The gradients are for atoms at rest. Vzz is the tensor's principal value of largest size. A coupling is the size of eQVzz/h, for the isotope's tabulated quadrupole moment Q (Stone, IAEA, INDC(NDS)-0833, 2021). A site's number counts its element's sites in the structure's order.", "Spin–orbit coupling is left out, which can move the gradients at and beside Tl. In our tests it moved some heavy elements' by next to nothing, and Bi's in Bi₂Se₃ by over half.", "The gradient at Ni is less sure than the known error says. In our repeats of gradients over 0.3 × 10²¹ V/m² that passed our other checks, our DFT code's and VASP's sizes differed by over a quarter at 17 of 48 sites of Ni and 12 of 44 of Ir, against 4% of all others.", "We haven't compared a gradient at Tl with measurement, so the known error doesn't cover it.", "The gradients are those of the magnetic state, whose order, uneven filling of the orbitals or slight distortion can give a site a gradient or an asymmetry that the structure's symmetry forbids. Where it makes a site's atoms differ, the largest is given. An NQR line leaves out the hyperfine field of that order, which would split it.", "The remaining notes are on the crystal's structure and ground state.", "In our tests on five chlorides and bromides, the gap in r²SCAN with a U was up to 1.5 eV too narrow.", "r²SCAN+U+rVV10 can choose the wrong magnetic order, or give one to a crystal that really has none."], "caution": "The crystal's structure or ground state is in some doubt; see the notes after the results.", "structure": {"cell": {"a": 6.647, "c": 4.855}, "sites": [["Tl", "2e", 0, 0.5, 0.5], ["Ni", "1a", 0, 0, 0], ["Cl", "1b", 0, 0, 0.5], ["Cl", "4j", 0.2392, 0.2392, 0]], "relaxed_in": "r²SCAN+U+rVV10 (U = 2.4 eV on Ni)", "starting_structure": "a calculated one from the Alexandria database"}, "values": {"sites": {"Tl": {"Vzz_1e21_V_per_m2": 7.92, "asymmetry": 0.15}, "Ni": {"Vzz_1e21_V_per_m2": -1.78, "asymmetry": 0.0, "isotope": "61Ni", "quadrupole_coupling_size_MHz": 6.95, "highest_NQR_line_MHz": 3.48}, "Cl1": {"Vzz_1e21_V_per_m2": 14.7, "asymmetry": 0.0, "Vzz_axis": "along c (towards a neighbouring Ni)", "isotope": "35Cl", "quadrupole_coupling_size_MHz": 29.1, "highest_NQR_line_MHz": 14.6}, "Cl2": {"Vzz_1e21_V_per_m2": 19.9, "asymmetry": 0.14, "Vzz_axis": "at right angles to c (towards a neighbouring Ni)", "isotope": "35Cl", "quadrupole_coupling_size_MHz": 39.4, "highest_NQR_line_MHz": 19.7}}}, "ground_state": {"method": "r²SCAN+U+rVV10", "program": "our DFT code", "energy_above_hull_meV_per_atom": 153, "magnetic_order": "antiferromagnetic"}, "notes_on_the_results": {"notes": ["By Löwdin's projections, Cl1's p orbital along the axis of Vzz holds 1.73 electrons, and the two across it 1.89 each on average; Cl2's p orbital along the axis of Vzz holds 1.61 electrons, and the two across it 1.89 each on average. These counts move charge from anions to cations, so they compare only between sites with like neighbours, and to about 0.03 electron. In our tests such counts followed large changes of a gradient, but not always those of about 10%.", "The remaining notes are on the crystal's structure and ground state.", "The electrons with a U may settle in several states, and this is the lowest that a search found in this cell."]}, "run_times": {"this_property": ["Our DFT code, r²SCAN+U+rVV10 single point with electric field gradients (16 atoms, 96 k-points, spin-polarised): 23 s on 16 vCPUs (AMD EPYC).", "Our DFT code, r²SCAN+U+rVV10 single point (16 atoms, 96 k-points, spin-polarised): 38 s on 16 vCPUs (Intel Xeon).", "Together these used 16 vCPU-minutes."]}}